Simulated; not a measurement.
{"formula": "SrYCoO4", "space_group": "I4mm", "property": "band gap", "method": {"name": "HSE06, without phonons or spin–orbit coupling, but for the values that name the coupling", "program": "dft", "known_error": "In our tests on eight compounds of Cr, Fe, Co or Ni without moments, HSE06's gap was always wider than the measured one, by 0.5 to 2.3 eV, about as much as it lay above plain r²SCAN's."}, "notes": ["If this gap lies between the filled and the empty d levels of Co, HSE06 may overstate it, since in pyrite it sets such levels over 1 eV farther apart than GW does (Zhang and Jiang, 2021, Front. Chem. 9, 747972).", "Coordinates of k are in the reciprocal axes of the conventional cell."], "structure": {"cell": {"a": 3.73, "c": 11.929}, "sites": [["Sr", "2a", 0, 0, 0], ["Y", "2a", 0, 0, 0.28], ["Co", "2a", 0, 0, 0.6398], ["O", "2a", 0, 0, 0.4699], ["O", "2a", 0, 0, 0.8018], ["O", "4b", 0, 0.5, 0.1554]], "relaxed_in": "r²SCAN+U (U = 2.3 eV on Co)", "starting_structure": "a calculated one from the Materials Project"}, "values": {"band_gap_eV": 3.03, "gap_type": "indirect", "valence_top_at": "zone-boundary point k = (0.5, 0.5, 0)", "conduction_bottom_at": "Γ", "least_direct_gap_eV": 3.15, "least_direct_gap_at": "zone-boundary point k = (0, 0, 1)", "band_gap_with_spin_orbit_eV": 3.01}, "ground_state": {"method": "r²SCAN+U", "program": "dft", "energy_above_hull_meV_per_atom": 54, "band_gap_eV": 1.73, "magnetic_order": "none"}, "notes_on_the_results": {"notes": ["The gap with spin–orbit coupling is HSE06's, less the 0.02 eV that the coupling takes from the gap in r²SCAN on this structure."]}, "run_times": {"this_property": ["HSE06 single point with band energies (7 atoms, 147 k-points, bands at 7 k-points): 19 s on 16 vCPUs (AMD EPYC).", "r²SCAN single point, 2 runs (7 atoms): 8 s (100 k-points) and 12 s (512 k-points) on 4 vCPUs (AMD EPYC).", "r²SCAN single point with band energies, 2 runs (7 atoms, 288 k-points): 9 s (bands at 10 k-points) and 17 s (bands at 153 k-points) on 4 vCPUs (AMD EPYC).", "r²SCAN+SOC single point with band energies (7 atoms, 200 k-points, with a search for the band edges over many further k-points): 14 s on 16 vCPUs (AMD EPYC).", "Together these used 12 vCPU-minutes.", "Of these, the runs added for a hybrid functional (methods run: HSE06) used 5.1 vCPU-minutes.", "Of these, the runs added for a study of the band edges with spin–orbit coupling (methods run: r²SCAN, r²SCAN+SOC) used 6.8 vCPU-minutes.", "A calculation may also rest on runs that weren't added for it."]}}